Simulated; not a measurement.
{"what": "The passage of one Rh atom through graphene with a six-atom hole (one ring) whose 6 rim atoms each carry one F.", "series": ["Metals through graphene with a six-atom hole (one ring) whose 6 rim atoms each carry one F (the metal changes)", "Rh through openings in graphene (the opening changes)"], "method": "Plane-wave PAW DFT in our DFT code, with a smooth cutoff about 570 eV, Gaussian smearing of 0.05 eV, a dipole correction and a search for lower electronic states at each minimum and top. Structures, and every value that names no other method, are from r²SCAN+rVV10 on a shifted 2×2 k-mesh, at its own lattice constant. The values of HSE06+rVV10, rev-vdW-DF2, RPBE are single points at those structures, and not their own minima or saddles. HSE06's rVV10 has our DFT code's own fitted damping. RPBE has no dispersion. Each value under energies includes the change that r²SCAN+rVV10 gave on a shifted 4×4 k-mesh. The periodic cell is neutral, with one guest, and the sheet free-standing, with no substrate, metal film or field. Energies are static, with no zero-point or thermal terms, and with collinear spin and no spin–orbit coupling.", "search": "The learned potential PET-MAD-S 1.6 proposed the structures: it dropped the atom on up to ten spots of each face (or of one, where they're alike) and put it at 16 random places in the sheet, all within 2.3 Å of the defect's middle, and relaxed 2 ways through, of which 1 had its minima relaxed in DFT. The minima and tops given here were then relaxed in r²SCAN+rVV10, with every atom free and the cell fixed, the tops by a climbing elastic band. The atom was also dropped into the widest channel in r²SCAN+rVV10 itself. The path is the lowest over all those hops, which may be joined through copies by symmetry. Hops that looked far lower than the highest weren't climbed. No path was tried on which the atom stays behind in place of one of the sheet's, so a lower route may exist.", "lab_check": "The barriers are unchecked, as we found no measured one for a metal's passage through a known opening. Against related measurements, mostly on supported sheets or bulk crystals, r²SCAN+rVV10 missed two of our marks. Taking a top under the free atom's energy plus 0.3 eV as passable, it gave 4 of 5 reported outcomes (3 of them inferred with DFT's help), but not the only one that was blocked, Au at bilayer silica. For K on graphene it gave a binding 46% (0.46 eV) stronger, and a height just over 7% lower, than those on graphite, against marks of 25% and 7%. It met our marks on 6 bond lengths in graphene's holes (1.2% off on average; 4 are EXAFS fits of N-doped carbon powders) and on adatoms' sites and magnetism (5 of 6 right, but not Co's site).", "known_errors": "The search can miss a lower path or minimum. A second one, with other random starts and twice the effort, moved 5 of 58 random cases' barriers by over 0.1 eV: one down by 0.4 eV (53%), and four up by 8 to 14%. Another learned potential led DFT to a barrier over 0.1 eV lower in 2 of 27 (by 4 to 5%), and to such a deeper minimum in 1 of 28 (by 7% of its binding). Cells about twice as large moved 10 barriers by 0.05 eV on average (1.5% of their mean, but 45% of the smallest), and their binding energies by up to 7%, though the cases that depend most on the k-mesh weren't among them. In 4 cases VASP, on the same structures, differed by up to 0.02 eV in the barrier (at most 8%) and up to 0.13 eV in the binding energy (29% of that one).", "definitions": "A minimum counts if the guest has pulled none of the sheet's atoms from its place and lies within 3.1 Å of the defect's axis, or else only where no other was found. A landing is the lowest such one that an atom dropped from that side relaxed into, which can lie within the sheet, or at which the proposed paths stopped at over 0.5 Å from the middle on that side, if the way from there has the same top. A barrier is the path's top over that landing, so it leaves out the energy to get away again afterwards. The binding energy is the free atom's and the empty sheet's, less that of the deepest minimum that counts, which needn't lie on the path. A height is over the sheet's middle plane, as that lies about the atom. The solid metal is fcc Rh.", "empty_sheet": {"cell": "C66F6", "unstrained_lattice_constant_A": 2.455, "faces_are_alike": true, "widest_straight_channel_radius_to_the_nuclei_A": 1.74, "buckling_A": 0.48, "cell_moment_muB": {"r²SCAN+rVV10": 0.0, "HSE06+rVV10": 0.0, "rev-vdW-DF2": 0.0, "RPBE": 0.0}, "work_function_of_the_upper_face_eV": 4.32, "about": "This is the lowest form that was found from starts near the plain cut. One whose atoms have hopped to other sites could be lower.", "largest_move_as_the_opening_relaxed_A": 0.26}, "free_atom_moment_muB": {"r²SCAN+rVV10": 3.0, "HSE06+rVV10": 3.0, "rev-vdW-DF2": 3.0, "RPBE": 3.0}, "outcome": "A trap lies on the path, out of which the atom has to climb about 4.1 eV in r²SCAN+rVV10, more than the barrier from above.", "energies": {"barrier_from_above_eV": {"r²SCAN+rVV10": 1.58, "HSE06+rVV10": 1.86, "rev-vdW-DF2": 1.5, "RPBE": 1.6}, "binding_energy_eV": {"r²SCAN+rVV10": 1.84, "HSE06+rVV10": 1.65, "rev-vdW-DF2": 2.13, "RPBE": 1.32}, "top_over_the_free_atom_eV": {"r²SCAN+rVV10": -0.26, "HSE06+rVV10": 0.21, "rev-vdW-DF2": -0.62, "RPBE": 0.28}, "deepest_minimum_over_the_solid_metal_eV": {"r²SCAN+rVV10": 3.95}, "top_over_the_solid_metal_eV": {"r²SCAN+rVV10": 5.52}, "deepest_minimum_over_an_adatom_on_the_perfect_sheet_eV": {"r²SCAN+rVV10": -0.45, "HSE06+rVV10": -0.38, "rev-vdW-DF2": -0.36, "RPBE": -0.42}, "top_over_an_adatom_on_the_perfect_sheet_eV": {"r²SCAN+rVV10": 1.13, "HSE06+rVV10": 1.48, "rev-vdW-DF2": 1.15, "RPBE": 1.18}}, "agreement": {"barrier_from_above": "The 4 functionals span 0.36 eV (23% of r²SCAN+rVV10's value), and agree on the sign.", "binding_energy": "The 4 functionals span 0.81 eV (44% of r²SCAN+rVV10's value), and agree on the sign.", "top_over_the_free_atom": "The 4 functionals span 0.90 eV (346% of r²SCAN+rVV10's value), and differ in sign."}, "landing_from_above": {"height_A": 1.88, "nearest_neighbours_A": {"C": [1.99, 2.15]}, "guest_hirshfeld_moment_muB": 0.88, "guest_bader_charge_e": 0.36, "largest_move_of_a_sheet_atom_A": 0.28, "cell_moment_muB": {"r²SCAN+rVV10": 1.0, "HSE06+rVV10": 1.0, "rev-vdW-DF2": 1.0, "RPBE": 1.0}, "work_function_of_the_upper_face_eV": 3.95}, "top_of_the_path": {"height_A": 1.19, "nearest_neighbours_A": {"C": [1.97], "F": [2.06, 2.08]}, "guest_hirshfeld_moment_muB": 0.79, "guest_bader_charge_e": 0.59, "largest_move_of_a_sheet_atom_A": 1.37, "cell_moment_muB": {"r²SCAN+rVV10": 1.0, "HSE06+rVV10": 1.0, "rev-vdW-DF2": 1.0, "RPBE": 1.0}, "work_function_of_the_upper_face_eV": 4.18, "energy_of_bending_the_sheet_alone_eV": 2.73}, "lower_minimum_with_an_atom_of_the_sheet_out_of_its_place": {"under_the_deepest_that_counts_eV": 2.52, "height_A": 0.0, "from_the_axis_A": 1.16, "nearest_neighbours_A": {"F": [1.92, 1.92], "C": [1.92, 1.93]}, "sheet_bonds_opened": ["C–F from 1.33 to 2.66 Å", "C–F from 1.33 to 2.67 Å"]}, "path": {"about": "From above to below, in r²SCAN+rVV10, without the finer mesh. Energies count from the landing from above, and the images' include the smearing's entropy.", "steps": [{"minimum_eV": 0.0, "height_A": 1.88, "nearest_neighbours_A": {"C": [1.99, 2.15]}}, {"hop": "climbed", "top_eV": 1.58, "images_height_A": [1.88, 1.83, 1.19, 0.32, 0.13, 1.19], "images_eV": [0.0, 0.27, 1.58, -1.5, -2.28, -1.07], "images_cell_moment_muB": [1.0, 1.0, 1.0, 1.0, 1.0, 1.0], "its_dips_relaxed": [{"minimum_eV": -2.52, "height_A": 0.0, "nearest_neighbours_A": {"F": [1.92, 1.92], "C": [1.92, 1.93]}}]}, {"minimum_eV": -1.07, "height_A": 1.19, "nearest_neighbours_A": {"F": [1.9], "C": [1.91, 2.06, 2.22, 2.29]}}, {"hop": "not climbed, as it looked far lower than the highest"}, {"minimum_eV": -2.52, "height_A": 0.0, "nearest_neighbours_A": {"F": [1.92, 1.92], "C": [1.92, 1.93]}}, {"hop": "climbed", "top_eV": -0.5, "images_height_A": [0.0, -0.26, -0.95, -1.2, -1.19], "images_eV": [-2.52, -1.98, -0.5, -1.01, -1.07], "images_cell_moment_muB": [1.0, 1.0, 1.0, 1.0, 1.0]}, {"minimum_eV": -1.07, "height_A": -1.19, "nearest_neighbours_A": {"F": [1.9], "C": [1.91, 2.06, 2.22, 2.29]}}, {"hop": "a copy of another by symmetry", "top_eV": 1.58, "images_height_A": [-1.19, -0.13, -0.32, -1.19, -1.83, -1.88], "images_eV": [-1.07, -2.28, -1.5, 1.58, 0.27, 0.0], "images_cell_moment_muB": [1.0, 1.0, 1.0, 1.0, 1.0, 1.0], "its_dips_relaxed": [{"minimum_eV": -2.52, "height_A": -0.0, "nearest_neighbours_A": {"F": [1.92, 1.92], "C": [1.92, 1.93]}}]}, {"minimum_eV": 0.0, "height_A": -1.88, "nearest_neighbours_A": {"C": [1.99, 2.15]}}], "crosses_this_far_from_the_axis_A": 1.2}, "structures": {"about": "Cartesian positions in Å, from r²SCAN+rVV10, of the guest and of 24 of the sheet's atoms about its way.", "cell": [[14.728, 0.0, 0.0], [-7.364, 12.755, 0.0], [0.0, 0.0, 14.0]], "empty": ["C -1.23 3.56 0.01", "C 0.00 2.94 0.24", "C 2.47 -2.84 0.01", "C 2.54 -1.47 0.24", "C 2.54 1.47 -0.24", "C 3.69 0.72 -0.01", "C 1.23 3.56 0.01", "C 2.47 2.84 -0.01", "C 3.69 -0.72 0.01", "C -3.69 0.72 -0.01", "C -2.47 -2.84 0.01", "C -1.23 -3.56 -0.01", "C -3.69 -0.72 0.01", "C -2.54 -1.47 0.24", "C -2.54 1.47 -0.24", "C -2.47 2.84 -0.01", "C 0.00 -2.94 -0.24", "C 1.23 -3.56 -0.01", "F -1.50 -0.87 0.82", "F -1.50 0.87 -0.82", "F 0.00 1.74 0.82", "F 1.50 0.87 -0.82", "F 1.50 -0.87 0.82", "F 0.00 -1.74 -0.82"], "landing_from_above": ["Rh 0.20 -2.76 1.98", "C -1.23 3.56 -0.04", "C -0.01 2.94 0.20", "C 2.49 -2.84 0.17", "C 2.57 -1.47 0.33", "C 2.54 1.46 -0.24", "C 3.70 0.72 -0.02", "C 1.22 3.55 -0.02", "C 2.46 2.83 -0.03", "C 3.70 -0.71 0.04", "C -3.70 0.72 -0.09", "C -2.48 -2.84 0.09", "C -1.24 -3.55 0.16", "C -3.70 -0.71 -0.04", "C -2.56 -1.45 0.24", "C -2.55 1.47 -0.31", "C -2.47 2.84 -0.08", "C 0.00 -2.87 0.00", "C 1.24 -3.55 0.27", "F -1.53 -0.81 0.80", "F -1.50 0.87 -0.89", "F -0.02 1.74 0.79", "F 1.50 0.84 -0.79", "F 1.54 -0.83 0.94", "F 0.03 -1.78 -0.81"], "top_of_the_path": ["Rh 0.20 -1.29 1.40", "C -1.25 3.57 -0.02", "C -0.06 2.97 0.37", "C 2.51 -2.87 0.31", "C 2.67 -1.52 0.67", "C 2.54 1.43 0.18", "C 3.72 0.70 0.25", "C 1.20 3.55 0.18", "C 2.44 2.82 0.23", "C 3.74 -0.73 0.24", "C -3.71 0.73 -0.28", "C -2.48 -2.83 0.05", "C -1.24 -3.52 0.19", "C -3.73 -0.71 -0.25", "C -2.63 -1.45 0.09", "C -2.54 1.49 -0.41", "C -2.49 2.86 -0.14", "C 0.03 -2.78 0.13", "C 1.26 -3.55 0.29", "F -1.66 -0.72 0.73", "F -1.44 0.92 -0.90", "F -0.18 1.83 1.07", "F 1.44 0.71 -0.11", "F 2.20 -1.13 1.97", "F 0.07 -2.02 -1.10"]}, "run_times": ["relaxation with r²SCAN+rVV10 in our DFT code (2 atoms): 4 s on 8 vCPUs (AMD EPYC).", "starting structures, relaxed by the learned potential PET-MAD-S 1.6 (72 atoms): 56 s on 4 vCPUs (AMD EPYC).", "r²SCAN+rVV10 relaxations in our DFT code, with searches for lower electronic states, 18 runs (72 to 73 atoms): 156 to 644 s each on 16 vCPUs (AMD EPYC).", "a search for resting places and paths, by the learned potential PET-MAD-S 1.6 (73 atoms): 611 s on 8 vCPUs (Intel Xeon).", "r²SCAN+rVV10 climbing elastic band in our DFT code, with a search for lower electronic states at its top, 2 runs (73 atoms): 1,081 to 1,882 s each on 16 vCPUs (AMD EPYC).", "single points in our DFT code, with searches for lower electronic states, by r²SCAN+rVV10, rev-vdW-DF2, RPBE, 4 runs (1 to 73 atoms): 63 to 431 s each on 16 vCPUs (AMD EPYC).", "HSE06+rVV10 single point in our DFT code, started from r²SCAN+rVV10's, with searches for lower electronic states, 3 runs (1 to 73 atoms): 21 to 39 s each on one H200.", "single points in our DFT code, with searches for lower electronic states, by r²SCAN+rVV10 (72 atoms): 195 s on 16 vCPUs (AMD EPYC).", "HSE06+rVV10 single point in our DFT code, started from r²SCAN+rVV10's, with searches for lower electronic states (72 atoms): 44 s on one H100.", "r²SCAN+rVV10 relaxation of the solid metal in our DFT code (1 atoms): 12 s on 8 vCPUs (AMD EPYC)."]}